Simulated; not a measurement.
{"formula": "CsScP2Se4S3", "space_group": "C2", "property": "effective masses", "method": {"name": "r²SCAN+rVV10 without spin–orbit coupling or phonons, as the bare bands' conductivity masses, averaged over each edge's carriers at 300 K", "program": "The DFT code and BoltzTraP2 26.3.1", "known_error": "In our tests against HSE06 with spin–orbit coupling, r²SCAN's mean masses were 8% off for the electrons of 12 semiconductors and 13% off for the holes of nine, which were mostly too light."}, "notes": ["A carrier's mass is the harmonic mean over directions.", "The distance to the next band is the least at one k-point, among the states within 0.1 eV of the edge.", "Coordinates of k are in the reciprocal axes of the conventional cell.", "The remaining notes are on the crystal's structure and ground state.", "The gap in r²SCAN+rVV10 is typically 20 to 30% too narrow, by our tests."], "caution": "Some of these results are doubtful; see the notes after them.", "structure": {"cell": {"a": 9.029, "b": 10.075, "c": 6.777, "beta": 100.34}, "sites": [["Cs", "2a", 0, 0, 0], ["Sc", "2b", 0, 0.5911, 0.5], ["P", "4c", 0.1916, 0.244, 0.5836], ["Se", "4c", 0.1583, 0.6206, 0.203], ["Se", "4c", 0.208, 0.7679, 0.6833], ["S", "2b", 0, 0.1156, 0.5], ["S", "4c", 0.1345, 0.4048, 0.7312]], "relaxed_in": "r²SCAN+rVV10", "starting_structure": "a calculated one from the Open Quantum Materials Database"}, "values": {"electron_mass_mₑ": 0.66, "electron_masses_by_direction_mₑ": {"at 4° from the normal to the bc plane": 0.36, "along b": 0.66, "at 4° from c": 3.6}, "electron_density_of_states_mass_mₑ": 1.3, "effective_density_of_conduction_states_at_300_K_per_cm3": 3.8e+19, "conduction_bottom_at": "Γ", "distance_to_the_next_conduction_band_eV": 0.47, "hole_mass_mₑ": 2.0, "hole_masses_by_direction_mₑ": {"at 2° from [101]": 1.2, "along b": 2.0, "at 14° from [10−1]": 5.2}, "hole_density_of_states_mass_mₑ": 3.2, "effective_density_of_valence_states_at_300_K_per_cm3": 1.4e+20, "valence_top_at": "near k = (0.27, 0, −0.27)", "distance_to_the_next_valence_band_eV": 0.07}, "ground_state": {"method": "r²SCAN+rVV10", "program": "dft", "energy_above_hull_meV_per_atom": 5, "magnetic_order": "none"}, "notes_on_the_results": {"notes": ["With spin–orbit coupling the conduction bottom is at a point near k = (0.06, 0, −0.16), so the electrons' masses may differ from these."]}, "run_times": {"this_property": ["r²SCAN+rVV10 single point with band energies, 6 runs (11 atoms, 36 k-points): from 11 s (bands at 56 k-points) to 35 s (bands at 286 k-points) on 16 vCPUs, summing to 2.1 min.", "r²SCAN+rVV10 single point with band energies (11 atoms, 36 k-points, bands at 2 k-points): 7 s on 4 vCPUs (AMD EPYC).", "BoltzTraP2, band interpolation and Boltzmann transport (11 atoms, 6 bands, 677 irreducible k-points): 29 s on 4 vCPUs (AMD EPYC).", "Together these used 36 vCPU-minutes."]}}